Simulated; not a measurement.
{"formula": "RbLiMnCl4", "space_group": "P2_1/m", "property": "Bader charges", "method": {"name": "r²SCAN+U+rVV10 (U = 1.7 eV on Mn), with Bader's analysis of the density", "program": "our DFT code", "known_error": "In our tests on over 100 crystals, our DFT code's and VASP's mean charges of an element differed by 0.01 e in the median, and by about 0.3 e at most, in perchlorates, where our DFT code's match a calculation with all the electrons."}, "notes": ["A Bader charge is not an oxidation state: in a salt it's usually smaller, and in an alloy it also counts how the atoms share the space.", "Our own script averages the atoms' charges, and gives any maximum of the density on a bond between two like atoms of a non-metal or metalloid to those atoms.", "The remaining notes are on the crystal's structure and ground state.", "In our tests on five chlorides and bromides, the gap in r²SCAN with a U was up to 1.5 eV too narrow.", "r²SCAN+U+rVV10 can choose the wrong magnetic order, or give one to a crystal that really has none."], "caution": "The crystal's structure or ground state is in some doubt; see the notes after the results.", "values": {"mean_charges_e": {"Rb": 0.87, "Li": 0.89, "Mn": 1.46, "Cl": -0.8}, "mean_basin_volumes_Å3": {"Rb": 27.7, "Li": 3.4, "Mn": 12.5, "Cl": 31.4}}, "structure": {"cell": {"a": 6.242, "b": 6.744, "c": 8.171, "beta": 98.8}, "sites": [["Rb", "2e", 0.2093, 0.25, 0.0623], ["Li", "2e", 0.3569, 0.25, 0.6728], ["Mn", "2e", 0.8336, 0.25, 0.5575], ["Cl", "2e", 0.4627, 0.25, 0.4225], ["Cl", "2e", 0.6767, 0.25, 0.8508], ["Cl", "4f", 0.0981, -0.0009, 0.6975]], "relaxed_in": "r²SCAN+U+rVV10 (U = 1.7 eV on Mn)", "starting_structure": "a calculated one from the Alexandria database"}, "ground_state": {"method": "r²SCAN+U+rVV10", "program": "our DFT code", "energy_above_hull_meV_per_atom": 82, "magnetic_order": "antiferromagnetic"}, "notes_on_the_results": {"notes": ["The remaining notes are on the crystal's structure and ground state.", "The crystal's relaxation moved far from the starting structure."]}, "run_times": {"this_property": ["Our DFT code, r²SCAN+U+rVV10 single point with Bader charges (14 atoms, 120 k-points, spin-polarised): 51 s on 16 vCPUs (Intel Xeon)."]}}